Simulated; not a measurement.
{"formula": "Cu3PtO6", "space_group": "R3", "property": "lattice thermal conductivity", "of": {"temperature_K": 300}, "method": {"name": "the phonons' Boltzmann equation with three-phonon, four-phonon and isotope scattering but none by electrons or spins, and wave-like tunnelling between branches, on forces from r²SCAN", "program": "The DFT code, phono3py 4.13 and FourPhonon 1.3, with our own scripts for the force constants", "known_error": "In our test on six metals, against the lattice's part in published calculations that have the electrons' scattering, three came within 15% and three were about 2 to 4 times too high, and four carbides and nitrides that we checked for their high values were 4 to 9 times too high."}, "notes": ["The crystal is taken as perfectly ordered, and any mixing of its elements on one kind of site, as in a solid solution, would usually lower the conductivity, and greatly if their masses differ widely.", "The conductivity is a mean over directions, for the perfect lattice as it is at 0 K, whether or not that survives to this temperature.", "The force constants were fitted to the forces in 70 randomly displaced supercells, without the long-range forces of Born charges, which need a gap.", "In r²SCAN the crystal has no gap, or one of under 0.1 eV. Heat that electrons carry, which is most of a good metal's, is left out, and so is their scattering of phonons. In our test, InAs, InSb and black phosphorus, whose calculated gaps are under 0.1 eV, came within 13% of their measured conductivities. Cu, TiC and θ-TaN came within 15% of the lattice's part in published calculations that have that scattering, but W was 4 times as high. Al was about 2 to 3.5 times as high as published even without it. TiN, HfN, TaC and NbC, which were checked for their high values, were 4 to 9 times as high as published lattice parts.", "The strongest bonds set the cubic forces' share, which says little of a loosely held atom.", "The carriers' medians are weighted by the heat that each mode carries, and that of the free path needn't be the product of the other two. These medians follow whichever modes still carry the heat, so more scattering can raise them.", "Branches are counted from the lowest at each wavevector.", "The phonons' mesh has 1,089 wavevectors, and a listed mode's share of the heat is that of all its equivalent wavevectors together. The modes nearest Γ also stand for the longer waves that the mesh misses, so their shares, and those of the lowest frequencies, depend on the mesh.", "Tunnelling between branches is in the conductivity, and is left out of the shares of the heat and of the medians.", "An element's sites are numbered in the order in which the structure lists them.", "The heat capacity and the diffusivity too are the vibrations' alone.", "The supercells' electrons are smeared by 0.2 eV, which weakens any anomaly that comes from the Fermi surface.", "Wavevectors q are in the reciprocal axes of the conventional cell.", "The values leave out spin–orbit coupling.", "The remaining notes are on the crystal's structure and ground state.", "Without a U, r²SCAN can turn an insulating oxide or halide with moments into a metal.", "r²SCAN can give a metal moments that are too large, or that the real one lacks, and can choose the wrong order."], "caution": "Some of these results are doubtful; see the notes after them.", "structure": {"cell": {"a": 5.047, "c": 13.603}, "sites": [["Cu", "3a", 0, 0, 0], ["Cu", "3a", 0, 0, 0.2007], ["Cu", "3a", 0, 0, 0.4927], ["Pt", "3a", 0, 0, 0.6919], ["O", "9b", 0.0071, 0.6993, 0.5967], ["O", "9b", 0.0285, 0.3613, 0.7627]], "relaxed_in": "r²SCAN", "starting_structure": "a calculated one from the Alexandria database"}, "values": {"conductivity_W_per_m_K": 9.7, "conductivity_by_axis_W_per_m_K": {"a": 9.7, "b": 9.7, "c": 9.6}, "isotopically_pure_conductivity_W_per_m_K": 9.7, "conductivity_in_100_nm_grains_W_per_m_K": 6.1, "conductivity_by_axis_within_one_100_nm_grain_W_per_m_K": {"a": 6.2, "b": 6.2, "c": 5.9}, "frequency_below_which_heat_is_carried_in_100_nm_grains_cm-1": {"50%": 88, "90%": 208}, "percent_of_heat_by_the_lowest_three_branches_in_100_nm_grains": 81, "lattice_thermal_diffusivity_mm2_per_s": 3.0, "isochoric_heat_capacity_MJ_per_m3_K": 3.22, "heat_carriers": {"median_free_path_nm": 41, "median_speed_km_per_s": 3.1, "median_lifetime_ps": 12, "percent_of_heat_capacity_that_carries_half_the_heat": 0.95}, "frequency_below_which_heat_is_carried_cm-1": {"50%": 69, "90%": 169}, "percent_of_heat_by_frequency_cm-1": {"0 to 25": 6, "25 to 50": 30, "50 to 75": 20, "75 to 100": 19, "100 to 125": 10, "125 to 150": 4, "150 to 175": 2, "175 to 200": 2, "200 to 225": 3, "over 225": 5}, "percent_of_heat_by_branch": {"1": 19, "2": 38, "3": 30, "4": 1, "5": 1, "6": 1, "7 to 30": 8}, "modes_that_carry_the_most_heat": [{"branch": 3, "at": "q = (1/11, 0, 0)", "equivalent_wavevectors": 6, "frequency_cm-1": 43, "speed_km_per_s": 6.0, "lifetime_ps": 56, "percent_of_heat": 8.1}, {"branch": 2, "at": "q = (1/11, 0, 1/3)", "equivalent_wavevectors": 6, "frequency_cm-1": 33, "speed_km_per_s": 3.1, "lifetime_ps": 110, "percent_of_heat": 4.2}, {"branch": 3, "at": "q = (0, 0, 1/3)", "equivalent_wavevectors": 2, "frequency_cm-1": 48, "speed_km_per_s": 5.7, "lifetime_ps": 65, "percent_of_heat": 3.8}, {"branch": 2, "at": "q = (1/11, 0, 0)", "equivalent_wavevectors": 6, "frequency_cm-1": 22, "speed_km_per_s": 3.3, "lifetime_ps": 81, "percent_of_heat": 3.5}, {"branch": 2, "at": "q = (0, 1/11, 1/3)", "equivalent_wavevectors": 6, "frequency_cm-1": 33, "speed_km_per_s": 3.1, "lifetime_ps": 67, "percent_of_heat": 2.6}, {"branch": 3, "at": "q = (1/11, 0, 1/3)", "equivalent_wavevectors": 6, "frequency_cm-1": 62, "speed_km_per_s": 5.6, "lifetime_ps": 15, "percent_of_heat": 1.9}, {"branch": 1, "at": "q = (0, 1/11, 1/3)", "equivalent_wavevectors": 6, "frequency_cm-1": 27, "speed_km_per_s": 3.4, "lifetime_ps": 39, "percent_of_heat": 1.9}, {"branch": 3, "at": "q = (1/11, 1/11, 0)", "equivalent_wavevectors": 6, "frequency_cm-1": 73, "speed_km_per_s": 5.7, "lifetime_ps": 17, "percent_of_heat": 1.8}], "heat_capacity_weighted_anharmonic_linewidth_percent_of_frequency": 1.7, "cubic_forces_at_classical_thermal_displacements_percent_of_harmonic": 15, "four_phonon_percent_of_heat_carrying_phonons_scattering": 4, "tunnelling_percent_of_conductivity": 3}, "ground_state": {"method": "r²SCAN", "program": "dft", "energy_above_hull_meV_per_atom": 52, "magnetic_order": "antiferromagnetic"}, "notes_on_the_results": {"notes": ["The forces are those of the antiferromagnetic state that was calculated, at 0 K. Its spins then have less symmetry than the crystal, so the fit averages the force constants over their domains, and misses the harmonic forces by 2.9%. Heat that the spins carry is left out, and so is their scattering of phonons. That scattering would lower the lattice's part, above all where the spins are disordered.", "The conductivity would be 4% higher without four-phonon scattering, and 2% lower in the relaxation-time approximation.", "Our own correction for the longest sound waves, which phono3py's mesh samples poorly, gives 12% of the conductivity.", "The grains' walls are taken to scatter every phonon. The conductivity in grains includes 0.26 W/(m K) of tunnelling, which was calculated again with the walls' scattering added to the modes' widths. The values by axis within one grain include tunnelling.", "By the fitted force constants, the lowest optical mode at Γ is 165 cm⁻¹, moving the atoms mostly along c, with 78% of its kinetic energy on Cu (41% on Cu2 and 23% on Cu1) and 19% on Pt; and the lowest mode of the waves that double the cell, at q = (0, 0, 3/2), is 74 cm⁻¹, moving the atoms mostly perpendicular to c, with 57% of its kinetic energy on Pt, 23% on Cu (19% on Cu1) and 19% on O (10% on O2). A mode can be low because its atoms are heavy, so these shares needn't show which atom is held most loosely.", "A separate calculation of its harmonic spectrum, by frozen waves, found no imaginary mode at its own wavevectors.", "The remaining notes are on the crystal's structure and ground state.", "In its magnetic order, a distortion strains the crystal by up to 1.5% and shifts atoms by up to 0.04 Å, which is averaged out in the structure that is given."]}, "run_times": {"this_property": ["Drawing of randomly displaced supercells: 2 s on 4 vCPUs (Intel Xeon).", "r²SCAN single point, 74 runs (spin-polarised): from 40 s (60 atoms, 36 k-points) to 3.7 min (100 atoms, 3×3×3 k-mesh) on 16 vCPUs, summing to 2.4 h.", "phono3py and FourPhonon, phonon Boltzmann transport with three-phonon scattering and randomly sampled four-phonon processes, after a fit of force constants to given forces (10 atoms, 1,089 three-phonon q-points): 4.3 min on 16 vCPUs (AMD EPYC).", "Together these used 40 vCPU-hours."]}}